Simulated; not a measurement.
{"formula": "ZrSnTe", "space_group": "P4/nmm", "property": "phonon-limited electrical resistivity", "method": {"name": "Harmonic phonons and their coupling to the electrons by linear response in r²SCAN, without spin–orbit coupling, and then the Boltzmann equation, whose result our own script scales to the converged plasma energy", "program": "dft", "known_error": "In our tests it gave 0.35 to 1.6 times the measured resistivities of 37 compounds, and typically 0.85 times."}, "notes": ["The mesh of phonons stands for a supercell 12 Å wide. The electrons' smearing of 0.4 eV, with which the phonons were calculated, can hide a weak charge-density wave. For the sums over the Fermi surface, the phonons and their coupling were interpolated onto a much denser mesh.", "The resistivity that is given without an axis is the inverse of the conductivity's mean over directions, the mean free path is a mean too, and the plasma energy a root mean square.", "In our tests on 20 superconductors, λ in r²SCAN was typically 1.5 times the value inferred from experiment."], "caution": "Some of these results are doubtful; see the notes after them.", "values": {"resistivity_300K_microohm_cm": 32, "resistivity_by_axis_300K_microohm_cm": {"a": 23, "c": 220}, "resistivity_rise_300K_percent_per_K": 0.36, "resistivity_77K_microohm_cm": 5.3, "resistivity_of_8nm_wire_along_best_of_three_axes_300K_microohm_cm": 66, "current_weighted_mean_free_path_300K_nm": 14, "drude_lifetime_300K_fs": 32, "electronic_thermal_conductivity_by_wiedemann_franz_300K_W_per_m_K": 23, "plasma_energy_eV": 2.2, "plasma_energy_by_axis_eV": {"a": 2.6, "c": 0.79}, "root_mean_square_fermi_speed_1e6_m_per_s": 0.49, "states_of_both_spins_at_fermi_level_per_eV_per_atom": 0.18, "electron_phonon_coupling_lambda": 0.12, "transport_electron_phonon_coupling": 0.14, "phonon_energy_below_which_half_of_the_transport_coupling_lies_meV": 16, "phonon_energy_below_which_half_of_the_resistivity_at_77K_lies_meV": 14}, "structure": {"origin_choice": 2, "cell": {"a": 4.095, "c": 8.785}, "sites": [["Zr", "2c", 0.25, 0.25, 0.2635], ["Sn", "2a", 0.75, 0.25, 0], ["Te", "2c", 0.25, 0.25, 0.6198]], "relaxed_in": "r²SCAN", "starting_structure": "a calculated one from the Materials Project"}, "ground_state": {"method": "r²SCAN", "program": "dft", "energy_above_hull_meV_per_atom": 0, "magnetic_order": "none"}, "notes_on_the_results": {"notes": ["The ground state is a semimetal, whose bands overlap by under 0.5 eV, so the values depend strongly on where the functional puts the bands' edges. Two such crystals that we compared with measurements got only about a third of their measured resistivities.", "The density of states is averaged over much less than 0.1 eV, and a mean over that range differs from it.", "In μΩ cm, the resistivity is 1207 times the transport coupling, λ_tr, over the square of the plasma energy in eV, times 0.96 for how fully 300 K excites the phonons, and times 0.90 for the rest: the current favours the states that scatter least, and the bands change within kT of the Fermi level. The rise with temperature and the value at 77 K are by Ziman's formula, which at 77 K lay 10 to 80% above the full Boltzmann equation in our tests.", "The wire is a square one along a, the best of three directions at right angles, whose walls scatter every electron diffusely. Wires in other directions may differ: in our two tests on cubic metals, they gave up to 7% more in NiAl, and about twice as much in ReO₃.", "The mean free path isn't scaled to the converged plasma energy, and its convergence with the mesh for the Fermi surface wasn't checked. With an eighth of the points on the mesh for the Fermi surface, the resistivity comes out within 1%, and changes by up to 3% along single directions, and the wire's differs by 1%. The density of states on the mesh for the Fermi surface is 4% below the converged one, so λ is probably about as much too low. The figure that is given for the states at the Fermi level is the converged one, and not the mesh's. The phonons' own mesh wasn't refined. At q = (0, 0, 0.5), q = (0.5, 0, 0.5) and q = (0.5, 0.5, 0.5) in the reciprocal axes of the cell that is given, where a distortion would double the primitive cell, the phonons are merely interpolated, so an instability there could be missed."]}, "run_times": {"this_property": ["r²SCAN single point, 3 runs (6 atoms): from 5 s (64 k-points) to 9 s (576 k-points) on 4 vCPUs, summing to 19 s.", "r²SCAN relaxation, 2 runs (6 atoms): 10 s (294 k-points, 5 steps) and 12 s (128 k-points, 4 steps) on 4 vCPUs.", "r²SCAN DFPT electron–phonon coupling with its ground state, Boltzmann resistivity and Eliashberg equations (6 atoms, 216 k-points, 8-point q-mesh, 8,000-point fine k- and q-mesh): 32 min on 16 vCPUs (Intel Xeon).", "Together these used 8.6 vCPU-hours."]}}